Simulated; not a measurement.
{"series": "A molecule breaks one of a surface atom's bonds (the etchant: HF; the proton's relay: NH₃; the surface: amorphous SiO₂ with 4.1 OH per nm²; the site: 1; the bond: to *O (a back bond); the atom's bonds to the solid: 3)", "what_changes": "the atom's end groups", "about": "These values are gathered from the members' own records, and the series may have further members that aren't given here. A pair of members is compared in the methods that have both. The methods disagree on it if two put it in opposite orders, each by more than any stated margin, and it's otherwise too close to tell if one is within that margin. Signs are counted likewise. A percentage is null where the mean size is within the margin. Agreement between methods doesn't show that they're right.", "quantities": [{"quantity": "the barrier from the lowest earlier minimum on the surface to the saddle, in eV", "methods_and_checks": ["Plane-wave PAW DFT on slabs in the DFT code, with no zero-point terms. A learned potential proposed the structures, r²SCAN+rVV10 converged them, and any other method is a single point on those. Where 17 saddles from the same search were set against experiments, mostly for small molecules on silicon and metals, r²SCAN+rVV10's energy from the gas was off by 0.38 eV on average (70% of their mean size), and too low in 16. Against seven measured activation energies of eliminations from silanes, halodisilanes and germanes in the gas, r²SCAN+rVV10 with zero-point terms was off by 0.18 eV on average (8%), and missed our mark on the changes between like reactions (0.28 eV off, or about 100% of their mean size). On those molecules ωB97M-V (7%) and CCSD(T) (5%) met our marks. The highest step of one atom's removal didn't predict the measured activation energies of eight whole etches of Si and SiO₂, and missed our mark. Three of those, all by halogens or their atoms, had a stage for which no path to a stable product was found, and the other five were off by 0.8 eV on average (about 80%). RPBE has no dispersion term, so can put a state that dispersion binds, as it does a large adsorbed molecule, far too high. The methods' agreement is therefore also counted without it. A value “on a cluster” is a hybrid's on the slab, corrected to the named method on a cluster that is cut from it, and so isn't independent of that hybrid's."], "members": [{"member": "(OH)", "note": "Its own record lists a doubt. In its adsorbed complex a proton is shared or has passed to a base.", "r²SCAN+rVV10": 0.82, "CCSD(T) on a cluster": 0.79, "HSE06-D3(BJ)": 0.93, "rev-vdW-DF2": 0.9, "RPBE": 1.1, "ωB97M-V": 0.77}, {"member": "F", "note": "Its own record lists a doubt. In its adsorbed complex a proton is shared or has passed to a base. It counts from a form of the surface 0.24 eV below the prepared one.", "r²SCAN+rVV10": 0.55, "CCSD(T) on a cluster": 0.59, "HSE06-D3(BJ)": 0.56, "rev-vdW-DF2": 0.52, "RPBE": 0.7, "ωB97M-V": 0.57}], "agreement": {"margin": 0.03, "all methods but CCSD(T) on a cluster and RPBE": {"on_each_member's_sign": {"agree": 2, "disagree": 0}, "on_each_pair's_order": {"agree": 1, "disagree": 0}}, "all methods": {"on_each_member's_sign": {"agree": 2, "disagree": 0}, "on_each_pair's_order": {"agree": 1, "disagree": 0}}, "HSE06-D3(BJ) against r²SCAN+rVV10": {"on_each_member's_sign": {"agree": 2, "disagree": 0}, "on_each_pair's_order": {"agree": 1, "disagree": 0}, "mean_difference": 0.06, "mean_absolute_difference_as_percent_of_the_mean_size": 8.8, "mean_absolute_difference_in_changes_between_members_as_percent_of_their_mean_size": 37.0}, "rev-vdW-DF2 against r²SCAN+rVV10": {"on_each_member's_sign": {"agree": 2, "disagree": 0}, "on_each_pair's_order": {"agree": 1, "disagree": 0}, "mean_difference": 0.025, "mean_absolute_difference_as_percent_of_the_mean_size": 8.0, "mean_absolute_difference_in_changes_between_members_as_percent_of_their_mean_size": 40.7}, "ωB97M-V against r²SCAN+rVV10": {"on_each_member's_sign": {"agree": 2, "disagree": 0}, "on_each_pair's_order": {"agree": 1, "disagree": 0}, "mean_difference": -0.015, "mean_absolute_difference_as_percent_of_the_mean_size": 5.1, "mean_absolute_difference_in_changes_between_members_as_percent_of_their_mean_size": 25.9}, "CCSD(T) on a cluster against r²SCAN+rVV10": {"on_each_member's_sign": {"agree": 2, "disagree": 0}, "on_each_pair's_order": {"agree": 1, "disagree": 0}, "mean_difference": 0.005, "mean_absolute_difference_as_percent_of_the_mean_size": 5.1, "mean_absolute_difference_in_changes_between_members_as_percent_of_their_mean_size": 25.9}, "RPBE against r²SCAN+rVV10": {"on_each_member's_sign": {"agree": 2, "disagree": 0}, "on_each_pair's_order": {"agree": 1, "disagree": 0}, "mean_difference": 0.215, "mean_absolute_difference_as_percent_of_the_mean_size": 31.4, "mean_absolute_difference_in_changes_between_members_as_percent_of_their_mean_size": 48.1}}}, {"quantity": "the largest rise on the whole way from the reactants to the products, any desorption included, in eV", "methods_and_checks": ["Plane-wave PAW DFT on slabs in the DFT code, with no zero-point terms. A learned potential proposed the structures, r²SCAN+rVV10 converged them, and any other method is a single point on those. Where 17 saddles from the same search were set against experiments, mostly for small molecules on silicon and metals, r²SCAN+rVV10's energy from the gas was off by 0.38 eV on average (70% of their mean size), and too low in 16. Against seven measured activation energies of eliminations from silanes, halodisilanes and germanes in the gas, r²SCAN+rVV10 with zero-point terms was off by 0.18 eV on average (8%), and missed our mark on the changes between like reactions (0.28 eV off, or about 100% of their mean size). On those molecules ωB97M-V (7%) and CCSD(T) (5%) met our marks. The highest step of one atom's removal didn't predict the measured activation energies of eight whole etches of Si and SiO₂, and missed our mark. Three of those, all by halogens or their atoms, had a stage for which no path to a stable product was found, and the other five were off by 0.8 eV on average (about 80%). RPBE has no dispersion term, so can put a state that dispersion binds, as it does a large adsorbed molecule, far too high. The methods' agreement is therefore also counted without it. A value “on a cluster” is a hybrid's on the slab, corrected to the named method on a cluster that is cut from it, and so isn't independent of that hybrid's."], "members": [{"member": "(OH)", "note": "Its own record lists a doubt. In its adsorbed complex a proton is shared or has passed to a base. It includes the relay's own desorption. In r²SCAN+rVV10 its surface after the step lies 0.33 eV above the lowest product found, so a better way to the gas may need up to that much less.", "r²SCAN+rVV10": 0.88, "CCSD(T) on a cluster": 0.8, "HSE06-D3(BJ)": 0.93, "rev-vdW-DF2": 0.9, "RPBE": 1.1, "ωB97M-V": 0.81}, {"member": "F", "note": "Its own record lists a doubt. In its adsorbed complex a proton is shared or has passed to a base. It counts from a form of the surface 0.24 eV below the prepared one. It includes the relay's own desorption.", "r²SCAN+rVV10": 0.9, "CCSD(T) on a cluster": 0.81, "HSE06-D3(BJ)": 0.89, "rev-vdW-DF2": 0.88, "RPBE": 0.7, "ωB97M-V": 0.82}], "agreement": {"margin": 0.03, "all methods but CCSD(T) on a cluster and RPBE": {"on_each_member's_sign": {"agree": 2, "disagree": 0}, "on_each_pair's_order": {"agree": 0, "disagree": 0, "too_close_to_tell": 1}}, "all methods": {"on_each_member's_sign": {"agree": 2, "disagree": 0}, "on_each_pair's_order": {"agree": 0, "disagree": 0, "too_close_to_tell": 1}}, "HSE06-D3(BJ) against r²SCAN+rVV10": {"on_each_member's_sign": {"agree": 2, "disagree": 0}, "on_each_pair's_order": {"agree": 0, "disagree": 0, "too_close_to_tell": 1}, "mean_difference": 0.02, "mean_absolute_difference_as_percent_of_the_mean_size": 3.4, "mean_absolute_difference_in_changes_between_members_as_percent_of_their_mean_size": null}, "rev-vdW-DF2 against r²SCAN+rVV10": {"on_each_member's_sign": {"agree": 2, "disagree": 0}, "on_each_pair's_order": {"agree": 0, "disagree": 0, "too_close_to_tell": 1}, "mean_difference": 0.0, "mean_absolute_difference_as_percent_of_the_mean_size": 2.2, "mean_absolute_difference_in_changes_between_members_as_percent_of_their_mean_size": null}, "ωB97M-V against r²SCAN+rVV10": {"on_each_member's_sign": {"agree": 2, "disagree": 0}, "on_each_pair's_order": {"agree": 0, "disagree": 0, "too_close_to_tell": 1}, "mean_difference": -0.075, "mean_absolute_difference_as_percent_of_the_mean_size": 8.4, "mean_absolute_difference_in_changes_between_members_as_percent_of_their_mean_size": null}, "CCSD(T) on a cluster against r²SCAN+rVV10": {"on_each_member's_sign": {"agree": 2, "disagree": 0}, "on_each_pair's_order": {"agree": 0, "disagree": 0, "too_close_to_tell": 1}, "mean_difference": -0.085, "mean_absolute_difference_as_percent_of_the_mean_size": 9.6, "mean_absolute_difference_in_changes_between_members_as_percent_of_their_mean_size": null}, "RPBE against r²SCAN+rVV10": {"on_each_member's_sign": {"agree": 2, "disagree": 0}, "on_each_pair's_order": {"agree": 0, "disagree": 0, "too_close_to_tell": 1}, "mean_difference": 0.01, "mean_absolute_difference_as_percent_of_the_mean_size": 23.6, "mean_absolute_difference_in_changes_between_members_as_percent_of_their_mean_size": null}}}, {"quantity": "the saddle's energy from the gas, in eV", "methods_and_checks": ["Plane-wave PAW DFT on slabs in the DFT code, with no zero-point terms. A learned potential proposed the structures, r²SCAN+rVV10 converged them, and any other method is a single point on those. Where 17 saddles from the same search were set against experiments, mostly for small molecules on silicon and metals, r²SCAN+rVV10's energy from the gas was off by 0.38 eV on average (70% of their mean size), and too low in 16. Against seven measured activation energies of eliminations from silanes, halodisilanes and germanes in the gas, r²SCAN+rVV10 with zero-point terms was off by 0.18 eV on average (8%), and missed our mark on the changes between like reactions (0.28 eV off, or about 100% of their mean size). On those molecules ωB97M-V (7%) and CCSD(T) (5%) met our marks. The highest step of one atom's removal didn't predict the measured activation energies of eight whole etches of Si and SiO₂, and missed our mark. Three of those, all by halogens or their atoms, had a stage for which no path to a stable product was found, and the other five were off by 0.8 eV on average (about 80%). RPBE has no dispersion term, so can put a state that dispersion binds, as it does a large adsorbed molecule, far too high. The methods' agreement is therefore also counted without it. A value “on a cluster” is a hybrid's on the slab, corrected to the named method on a cluster that is cut from it, and so isn't independent of that hybrid's."], "members": [{"member": "(OH)", "note": "Its own record lists a doubt. In its adsorbed complex a proton is shared or has passed to a base.", "r²SCAN+rVV10": -1.01, "CCSD(T) on a cluster": -0.76, "HSE06-D3(BJ)": -0.83, "rev-vdW-DF2": -0.91, "RPBE": -0.1, "ωB97M-V": -0.85}, {"member": "F", "note": "Its own record lists a doubt. In its adsorbed complex a proton is shared or has passed to a base. It counts from a form of the surface 0.24 eV below the prepared one.", "r²SCAN+rVV10": -1.12, "CCSD(T) on a cluster": -0.78, "HSE06-D3(BJ)": -0.93, "rev-vdW-DF2": -1.05, "RPBE": -0.17, "ωB97M-V": -0.91}], "agreement": {"margin": 0.03, "all methods but CCSD(T) on a cluster and RPBE": {"on_each_member's_sign": {"agree": 2, "disagree": 0}, "on_each_pair's_order": {"agree": 1, "disagree": 0}}, "all methods": {"on_each_member's_sign": {"agree": 2, "disagree": 0}, "on_each_pair's_order": {"agree": 0, "disagree": 0, "too_close_to_tell": 1}}, "HSE06-D3(BJ) against r²SCAN+rVV10": {"on_each_member's_sign": {"agree": 2, "disagree": 0}, "on_each_pair's_order": {"agree": 1, "disagree": 0}, "mean_difference": 0.185, "mean_absolute_difference_as_percent_of_the_mean_size": 17.4, "mean_absolute_difference_in_changes_between_members_as_percent_of_their_mean_size": 9.1}, "rev-vdW-DF2 against r²SCAN+rVV10": {"on_each_member's_sign": {"agree": 2, "disagree": 0}, "on_each_pair's_order": {"agree": 1, "disagree": 0}, "mean_difference": 0.085, "mean_absolute_difference_as_percent_of_the_mean_size": 8.0, "mean_absolute_difference_in_changes_between_members_as_percent_of_their_mean_size": 27.3}, "ωB97M-V against r²SCAN+rVV10": {"on_each_member's_sign": {"agree": 2, "disagree": 0}, "on_each_pair's_order": {"agree": 1, "disagree": 0}, "mean_difference": 0.185, "mean_absolute_difference_as_percent_of_the_mean_size": 17.4, "mean_absolute_difference_in_changes_between_members_as_percent_of_their_mean_size": 45.5}, "CCSD(T) on a cluster against r²SCAN+rVV10": {"on_each_member's_sign": {"agree": 2, "disagree": 0}, "on_each_pair's_order": {"agree": 0, "disagree": 0, "too_close_to_tell": 1}, "mean_difference": 0.295, "mean_absolute_difference_as_percent_of_the_mean_size": 27.7, "mean_absolute_difference_in_changes_between_members_as_percent_of_their_mean_size": 81.8}, "RPBE against r²SCAN+rVV10": {"on_each_member's_sign": {"agree": 2, "disagree": 0}, "on_each_pair's_order": {"agree": 1, "disagree": 0}, "mean_difference": 0.93, "mean_absolute_difference_as_percent_of_the_mean_size": 87.3, "mean_absolute_difference_in_changes_between_members_as_percent_of_their_mean_size": 36.4}}}, {"quantity": "the adsorption energy, in eV", "methods_and_checks": ["Plane-wave PAW DFT on slabs in the DFT code, with no zero-point terms. A learned potential proposed the structures, r²SCAN+rVV10 converged them, and any other method is a single point on those. Where 17 saddles from the same search were set against experiments, mostly for small molecules on silicon and metals, r²SCAN+rVV10's energy from the gas was off by 0.38 eV on average (70% of their mean size), and too low in 16. Against seven measured activation energies of eliminations from silanes, halodisilanes and germanes in the gas, r²SCAN+rVV10 with zero-point terms was off by 0.18 eV on average (8%), and missed our mark on the changes between like reactions (0.28 eV off, or about 100% of their mean size). On those molecules ωB97M-V (7%) and CCSD(T) (5%) met our marks. The highest step of one atom's removal didn't predict the measured activation energies of eight whole etches of Si and SiO₂, and missed our mark. Three of those, all by halogens or their atoms, had a stage for which no path to a stable product was found, and the other five were off by 0.8 eV on average (about 80%). RPBE has no dispersion term, so can put a state that dispersion binds, as it does a large adsorbed molecule, far too high. The methods' agreement is therefore also counted without it. A value “on a cluster” is a hybrid's on the slab, corrected to the named method on a cluster that is cut from it, and so isn't independent of that hybrid's."], "members": [{"member": "(OH)", "note": "Its own record lists a doubt. In its adsorbed complex a proton is shared or has passed to a base.", "r²SCAN+rVV10": -1.83, "CCSD(T) on a cluster": -1.55, "HSE06-D3(BJ)": -1.76, "rev-vdW-DF2": -1.81, "RPBE": -1.2, "ωB97M-V": -1.62}, {"member": "F", "note": "Its own record lists a doubt. In its adsorbed complex a proton is shared or has passed to a base. It counts from a form of the surface 0.24 eV below the prepared one.", "r²SCAN+rVV10": -1.62, "CCSD(T) on a cluster": -1.35, "HSE06-D3(BJ)": -1.48, "rev-vdW-DF2": -1.57, "RPBE": -0.87, "ωB97M-V": -1.42}], "agreement": {"margin": 0.03, "all methods but CCSD(T) on a cluster and RPBE": {"on_each_member's_sign": {"agree": 2, "disagree": 0}, "on_each_pair's_order": {"agree": 1, "disagree": 0}}, "all methods": {"on_each_member's_sign": {"agree": 2, "disagree": 0}, "on_each_pair's_order": {"agree": 1, "disagree": 0}}, "HSE06-D3(BJ) against r²SCAN+rVV10": {"on_each_member's_sign": {"agree": 2, "disagree": 0}, "on_each_pair's_order": {"agree": 1, "disagree": 0}, "mean_difference": 0.105, "mean_absolute_difference_as_percent_of_the_mean_size": 6.1, "mean_absolute_difference_in_changes_between_members_as_percent_of_their_mean_size": 33.3}, "rev-vdW-DF2 against r²SCAN+rVV10": {"on_each_member's_sign": {"agree": 2, "disagree": 0}, "on_each_pair's_order": {"agree": 1, "disagree": 0}, "mean_difference": 0.035, "mean_absolute_difference_as_percent_of_the_mean_size": 2.0, "mean_absolute_difference_in_changes_between_members_as_percent_of_their_mean_size": 14.3}, "ωB97M-V against r²SCAN+rVV10": {"on_each_member's_sign": {"agree": 2, "disagree": 0}, "on_each_pair's_order": {"agree": 1, "disagree": 0}, "mean_difference": 0.205, "mean_absolute_difference_as_percent_of_the_mean_size": 11.9, "mean_absolute_difference_in_changes_between_members_as_percent_of_their_mean_size": 4.8}, "CCSD(T) on a cluster against r²SCAN+rVV10": {"on_each_member's_sign": {"agree": 2, "disagree": 0}, "on_each_pair's_order": {"agree": 1, "disagree": 0}, "mean_difference": 0.275, "mean_absolute_difference_as_percent_of_the_mean_size": 15.9, "mean_absolute_difference_in_changes_between_members_as_percent_of_their_mean_size": 4.8}, "RPBE against r²SCAN+rVV10": {"on_each_member's_sign": {"agree": 2, "disagree": 0}, "on_each_pair's_order": {"agree": 1, "disagree": 0}, "mean_difference": 0.69, "mean_absolute_difference_as_percent_of_the_mean_size": 40.0, "mean_absolute_difference_in_changes_between_members_as_percent_of_their_mean_size": 57.1}}}, {"quantity": "the reaction energy, in eV", "methods_and_checks": ["Plane-wave PAW DFT on slabs in the DFT code, with no zero-point terms. A learned potential proposed the structures, r²SCAN+rVV10 converged them, and any other method is a single point on those. Where 17 saddles from the same search were set against experiments, mostly for small molecules on silicon and metals, r²SCAN+rVV10's energy from the gas was off by 0.38 eV on average (70% of their mean size), and too low in 16. Against seven measured activation energies of eliminations from silanes, halodisilanes and germanes in the gas, r²SCAN+rVV10 with zero-point terms was off by 0.18 eV on average (8%), and missed our mark on the changes between like reactions (0.28 eV off, or about 100% of their mean size). On those molecules ωB97M-V (7%) and CCSD(T) (5%) met our marks. The highest step of one atom's removal didn't predict the measured activation energies of eight whole etches of Si and SiO₂, and missed our mark. Three of those, all by halogens or their atoms, had a stage for which no path to a stable product was found, and the other five were off by 0.8 eV on average (about 80%). RPBE has no dispersion term, so can put a state that dispersion binds, as it does a large adsorbed molecule, far too high. The methods' agreement is therefore also counted without it. A value “on a cluster” is a hybrid's on the slab, corrected to the named method on a cluster that is cut from it, and so isn't independent of that hybrid's."], "members": [{"member": "(OH)", "note": "Its own record lists a doubt. In its adsorbed complex a proton is shared or has passed to a base. It's to the lowest product found, which is at another bond or site than the path. The path's own is -1.33 eV in r²SCAN+rVV10. ", "r²SCAN+rVV10": -1.66, "CCSD(T) on a cluster": -1.56, "HSE06-D3(BJ)": -1.61, "rev-vdW-DF2": -1.58, "RPBE": -1.48, "ωB97M-V": -1.59}, {"member": "F", "note": "Its own record lists a doubt. In its adsorbed complex a proton is shared or has passed to a base. It counts from a form of the surface 0.24 eV below the prepared one. ", "r²SCAN+rVV10": -1.38, "CCSD(T) on a cluster": -1.31, "HSE06-D3(BJ)": -1.3, "rev-vdW-DF2": -1.3, "RPBE": -1.23, "ωB97M-V": -1.32}], "agreement": {"margin": 0.03, "all methods but CCSD(T) on a cluster and RPBE": {"on_each_member's_sign": {"agree": 2, "disagree": 0}, "on_each_pair's_order": {"agree": 1, "disagree": 0}}, "all methods": {"on_each_member's_sign": {"agree": 2, "disagree": 0}, "on_each_pair's_order": {"agree": 1, "disagree": 0}}, "HSE06-D3(BJ) against r²SCAN+rVV10": {"on_each_member's_sign": {"agree": 2, "disagree": 0}, "on_each_pair's_order": {"agree": 1, "disagree": 0}, "mean_difference": 0.065, "mean_absolute_difference_as_percent_of_the_mean_size": 4.3, "mean_absolute_difference_in_changes_between_members_as_percent_of_their_mean_size": 10.7}, "rev-vdW-DF2 against r²SCAN+rVV10": {"on_each_member's_sign": {"agree": 2, "disagree": 0}, "on_each_pair's_order": {"agree": 1, "disagree": 0}, "mean_difference": 0.08, "mean_absolute_difference_as_percent_of_the_mean_size": 5.3, "mean_absolute_difference_in_changes_between_members_as_percent_of_their_mean_size": 0.0}, "ωB97M-V against r²SCAN+rVV10": {"on_each_member's_sign": {"agree": 2, "disagree": 0}, "on_each_pair's_order": {"agree": 1, "disagree": 0}, "mean_difference": 0.065, "mean_absolute_difference_as_percent_of_the_mean_size": 4.3, "mean_absolute_difference_in_changes_between_members_as_percent_of_their_mean_size": 3.6}, "CCSD(T) on a cluster against r²SCAN+rVV10": {"on_each_member's_sign": {"agree": 2, "disagree": 0}, "on_each_pair's_order": {"agree": 1, "disagree": 0}, "mean_difference": 0.085, "mean_absolute_difference_as_percent_of_the_mean_size": 5.6, "mean_absolute_difference_in_changes_between_members_as_percent_of_their_mean_size": 10.7}, "RPBE against r²SCAN+rVV10": {"on_each_member's_sign": {"agree": 2, "disagree": 0}, "on_each_pair's_order": {"agree": 1, "disagree": 0}, "mean_difference": 0.165, "mean_absolute_difference_as_percent_of_the_mean_size": 10.9, "mean_absolute_difference_in_changes_between_members_as_percent_of_their_mean_size": 10.7}}}]}